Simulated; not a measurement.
{"material": "amorphous Si₉₅K₅ oxide", "family": "silicate glasses and oxynitrides", "design": {"base": "Si", "second": "K", "second_percent": 5, "third": null, "third_percent": 0, "fourth": null, "fourth_percent": 0, "nitrogen": 0}, "nominal_atomic_percent": {"K": 1.71, "O": 65.81, "Si": 32.48}, "method": "One cell of this glass, which learned potentials quenched from the melt and DFT then relaxed. One cell's values scatter about the glass's. Springs kept the hot anions from pairing. So fast a quench leaves more disorder than a real glass has, and the composition may really crystallise or unmix. VASP then calculated the cells in r²SCAN+rVV10 at one k-point, without spin. A cell counts as relaxed if no force is over 0.15 eV/Å. A learned potential proposes how the ions follow a strain or a field, and directions in which it slides are pinned. That can leave one cell's modulus a fifth too high. The moduli are Voigt's averages, an upper bound. Neighbours are counted within 1.32 times the cation's usual distance to its three nearest anions, and their means are over the cations. The mean bond length averages each kind of bond's median. The formation energy is from the elements' crystals and molecules, whose runs had their own cutoff and k-meshes, with no correction. The electrons' responses are plain r²SCAN's. The spectrum is of independent electrons on a finer mesh, with the empty bands raised by HSE06's shift. Tauc's line is fitted where α is 30,000 to 200,000 per cm, and no gap is given where it ends well below the cells' lowest transitions. The index is at 633 nm, from ε∞ in a finite field, with that spectrum's dispersion.", "check_against_measurements": {"summary": "Against measurements on dense films and bulk glasses of oxides and oxynitrides, this method's mean error, and its root-mean-square error in a change, were: density 1% low and 5% (45 cases); Young's modulus 18% low and 21% (29 cases); index 1% high and 3% (34 cases); dielectric constant κ 3% low and 37% (76 cases); Tauc gap 13% low and 23% (31 cases, and 1 with no value). Over amorphous materials of all sorts, they were 1% high and 2% for 50 bond lengths, and 1% high and 13% for 53 coordination numbers. No formation energy or thermal conductivity was compared.", "properties": {"density": {"bar": "met", "least_change_taken_as_resolved": "12%"}, "Young's modulus": {"bar": "missed, with an error in a change of 21% (23% among films), against a bar of 11% and 64% for predicting no change", "least_change_taken_as_resolved": "26%"}, "refractive index": {"bar": "missed, with an error in a change of 4.1% among films, against a bar of 3.5% and 19% for predicting no change", "least_change_taken_as_resolved": "7%"}, "dielectric constant κ": {"bar": "missed, with an error in a change of 37% (45% among films), against a bar of 15% and 90% for predicting no change", "least_change_taken_as_resolved": "57%"}, "Tauc gap": {"bar": "missed, with an error in a change of 23%, against a bar of 9% and 39% for predicting no change", "least_change_taken_as_resolved": "26%"}, "mean bond length": {"bar": "missed, with an error in a change of 2.7% among films, against a bar of 2% and 22% for predicting no change", "least_change_taken_as_resolved": "4%"}, "mean coordination number": {"bar": "missed, with an error in a change of 13% (15% among films), against a bar of 10% and 69% for predicting no change", "least_change_taken_as_resolved": "17%"}}}, "atoms_in_the_cell": {"K": 2, "O": 65, "Si": 32}, "density_g_per_cm3": 2.145, "youngs_modulus_gpa": 62.438, "mean_coordination": 4.206, "mean_bond_length_angstrom": 1.764, "formation_energy_ev_per_atom": -2.968, "static_dielectric_constant": 4.179, "refractive_index": 1.446, "tauc_gap_ev": 7.828, "bulk_modulus_gpa": 43.235, "shear_modulus_gpa": 24.79, "electronic_dielectric_constant": 2.069, "hse06_gap_between_levels_at_gamma_ev": 5.866, "failures": [], "structure_from_the_learned_potential": {"cubic_cell_side_angstrom": 11.611, "positions_angstrom": {"K": [[8.345, 1.686, 4.247], [8.664, 8.618, 5.236]], "O": [[5.742, 0.126, 2.725], [9.674, 3.165, 11.389], [10.325, 5.533, 0.741], [2.269, 9.643, 8.805], [11.543, 10.722, 9.716], [10.857, 9.251, 3.508], [2.094, 6.776, 5.916], [8.477, 10.768, 10.773], [5.332, 0.977, 9.778], [5.97, 4.768, 1.467], [7.278, 2.302, 10.93], [0.148, 0.431, 7.595], [9.535, 0.824, 8.94], [1.336, 10.787, 2.919], [3.584, 5.369, 0.811], [3.593, 9.449, 2.31], [0.683, 4.582, 5.757], [9.482, 5.346, 9.836], [4.961, 7.127, 2.194], [10.978, 7.02, 5.984], [3.427, 9.043, 6.585], [6.573, 9.184, 9.988], [2.411, 3.054, 9.867], [3.829, 7.886, 4.356], [7.525, 10.299, 1.541], [4.562, 1.49, 7.276], [0.358, 8.206, 1.384], [0.572, 8.394, 10.388], [5.977, 9.183, 3.395], [8.969, 0.894, 0.955], [6.598, 3.843, 3.797], [6.999, 0.629, 7.765], [6.997, 6.77, 9.175], [5.157, 1.786, 0.689], [9.361, 0.37, 6.454], [11.483, 11.211, 5.075], [2.312, 2.535, 6.274], [1.923, 10.062, 0.442], [0.498, 3.308, 8.025], [4.46, 2.298, 3.158], [11.305, 2.147, 5.746], [5.074, 7.105, 10.99], [4.2, 4.888, 3.388], [10.151, 10.161, 1.138], [8.083, 6.531, 11.486], [4.721, 10.678, 8.139], [4.706, 3.404, 5.53], [9.288, 7.013, 8.098], [7.871, 10.855, 4.129], [8.264, 5.564, 2.43], [0.195, 1.679, 9.999], [4.97, 3.511, 10.282], [7.968, 3.026, 1.792], [0.192, 4.288, 10.499], [0.395, 6.197, 7.954], [2.587, 7.551, 0.03], [8.423, 10.135, 8.259], [4.575, 8.136, 8.722], [3.863, 3.966, 7.9], [9.077, 8.303, 10.124], [11.408, 8.777, 7.934], [3.278, 0.385, 1.731], [3.278, 5.559, 9.866], [1.483, 9.098, 4.89], [9.424, 7.744, 1.94]], "Si": [[4.674, 1.12, 2.068], [8.573, 6.739, 9.754], [0.68, 9.402, 9.142], [10.303, 4.613, 11.011], [3.649, 4.031, 9.503], [11.136, 0.533, 9.107], [5.419, 0.514, 8.238], [6.832, 10.536, 3.013], [3.84, 2.831, 6.754], [8.143, 9.551, 9.782], [0.822, 3.117, 9.602], [3.62, 6.426, 11.187], [2.697, 8.199, 5.443], [8.472, 2.33, 0.407], [3.739, 9.387, 8.116], [0.701, 6.089, 6.336], [8.534, 0.099, 7.864], [5.672, 2.156, 10.829], [0.808, 3.128, 6.456], [1.358, 8.554, 0.165], [10.592, 8.839, 1.954], [10.777, 7.283, 7.647], [8.985, 6.377, 1.185], [0.502, 10.085, 4.107], [8.772, 10.91, 0.734], [4.598, 8.435, 3.057], [10.974, 0.61, 6.2], [2.538, 10.578, 1.851], [4.654, 5.564, 1.984], [4.97, 3.588, 3.972], [7.232, 4.339, 2.36], [5.827, 7.761, 9.714]]}}, "structure_relaxed_by_dft": {"cubic_cell_side_angstrom": 11.601, "positions_angstrom": {"K": [[8.372, 1.704, 4.244], [8.658, 8.623, 5.218]], "O": [[5.754, 0.138, 2.693], [9.679, 3.157, 11.382], [10.315, 5.535, 0.736], [2.257, 9.631, 8.813], [11.515, 10.706, 9.726], [10.849, 9.236, 3.516], [2.095, 6.764, 5.902], [8.488, 10.755, 10.762], [5.325, 0.985, 9.772], [5.953, 4.761, 1.451], [7.279, 2.303, 10.917], [0.15, 0.421, 7.602], [9.521, 0.83, 8.937], [1.328, 10.769, 2.91], [3.561, 5.367, 0.81], [3.575, 9.434, 2.289], [0.668, 4.577, 5.752], [9.466, 5.325, 9.828], [4.957, 7.125, 2.182], [10.967, 7.023, 5.973], [3.426, 9.016, 6.596], [6.582, 9.164, 9.996], [2.422, 3.046, 9.864], [3.834, 7.889, 4.348], [7.535, 10.275, 1.537], [4.549, 1.485, 7.269], [0.369, 8.191, 1.395], [0.55, 8.37, 10.381], [5.965, 9.193, 3.379], [8.966, 0.891, 0.957], [6.586, 3.845, 3.789], [6.986, 0.613, 7.761], [6.988, 6.753, 9.166], [5.149, 1.805, 0.683], [9.353, 0.358, 6.453], [11.485, 11.194, 5.085], [2.305, 2.526, 6.263], [1.905, 10.062, 0.424], [0.502, 3.308, 8.025], [4.45, 2.296, 3.157], [11.29, 2.14, 5.752], [5.078, 7.083, 10.994], [4.191, 4.89, 3.382], [10.164, 10.155, 1.141], [8.067, 6.52, 11.473], [4.703, 10.668, 8.147], [4.698, 3.406, 5.525], [9.28, 6.998, 8.092], [7.87, 10.862, 4.123], [8.245, 5.564, 2.423], [0.199, 1.676, 10.0], [4.982, 3.531, 10.264], [7.955, 3.027, 1.783], [0.205, 4.289, 10.496], [0.4, 6.202, 7.946], [2.595, 7.563, 0.017], [8.424, 10.118, 8.254], [4.569, 8.131, 8.737], [3.85, 3.966, 7.887], [9.082, 8.282, 10.122], [11.388, 8.78, 7.922], [3.277, 0.386, 1.726], [3.267, 5.562, 9.848], [1.489, 9.091, 4.895], [9.413, 7.742, 1.934]], "Si": [[4.671, 1.129, 2.058], [8.566, 6.721, 9.742], [0.666, 9.391, 9.142], [10.303, 4.604, 11.001], [3.651, 4.034, 9.49], [11.121, 0.529, 9.114], [5.405, 0.512, 8.233], [6.832, 10.537, 3.001], [3.832, 2.828, 6.745], [8.152, 9.535, 9.778], [0.831, 3.111, 9.602], [3.612, 6.422, 11.174], [2.703, 8.187, 5.44], [8.472, 2.326, 0.405], [3.727, 9.374, 8.125], [0.698, 6.086, 6.324], [8.523, 0.095, 7.861], [5.671, 2.169, 10.815], [0.804, 3.124, 6.453], [1.352, 8.546, 0.16], [10.59, 8.828, 1.96], [10.766, 7.282, 7.635], [8.972, 6.374, 1.181], [0.507, 10.073, 4.109], [8.779, 10.896, 0.734], [4.592, 8.436, 3.04], [10.967, 0.602, 6.206], [2.527, 10.574, 1.834], [4.641, 5.563, 1.976], [4.958, 3.589, 3.968], [7.215, 4.335, 2.351], [5.824, 7.747, 9.718]]}}, "run_times": ["melt and quench on the learned potential PET-MAD-S 1.6 (with VASP's single points, to correct its pressure), 4 runs (99 to 102 atoms): 3,650 to 4,857 s each on 4 vCPUs (Intel Xeon).", "r²SCAN+rVV10 relaxation in VASP, 6 runs (99 to 102 atoms): 294 to 1,036 s each on 16 vCPUs (AMD EPYC, Intel Xeon).", "r²SCAN response to a field in VASP, 4 runs (99 to 102 atoms): 827 to 2,275 s each on 16 vCPUs (AMD EPYC, Intel Xeon).", "r²SCAN+rVV10 force constants in VASP, 4 runs (99 to 102 atoms): 546 to 1,060 s each on 16 vCPUs (AMD EPYC, Intel Xeon).", "r²SCAN+rVV10 elastic constants in VASP, 6 runs (99 to 102 atoms): 602 to 1,216 s each on 16 vCPUs (AMD EPYC, Intel Xeon).", "HSE06 levels in VASP, 4 runs (99 to 102 atoms): 137 to 209 s each on 16 vCPUs (AMD EPYC, Intel Xeon).", "r²SCAN optical spectrum in VASP, 4 runs (99 to 102 atoms): 379 to 1,182 s each on 16 vCPUs (AMD EPYC, Intel Xeon).", "melt and quench on the learned potential PET-MAD-S 1.6, 2 runs (99 atoms): 3,939 to 9,451 s each on 4 vCPUs (AMD EPYC, Intel Xeon).", "r²SCAN response to a field in VASP (again, by damped steps, as the Born charges had missed their sum rule) (99 atoms): 2,559 s on 16 vCPUs (AMD EPYC)."]}